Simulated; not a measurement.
{"material": "amorphous SiO₂/largely crystalline HfO₂ with an oxide layer of Ba, at 3.6×10¹⁴ cations/cm²", "family": "thinner and thicker dipole layers between amorphous silica and largely crystalline hafnia", "design": {"dopant": "Ba", "codopant": null, "share": 50, "cations": 4}, "added_cations_1e14_per_cm2": {"Ba": 3.63}, "method": "Learned potentials made this structure. NEP89 quenched the two films, and PET-MAD relaxed them, and then, with every mass set to 25 u, melted the middle of the stack at 5000 K, held it at 3200 K for 4.5 ps, cooled it to 1400 K in 9 ps and then to 100 K, and relaxed it. r²SCAN at 500 eV (PAW, Γ point, dipole correction) then relaxed it for up to 12 steps, towards 0.12 eV/Å. Atoms tagged 0 stayed where the potentials put them, and those tagged 2 moved as one body. The undoped stacks' and crystalline oxides' values were calculated beforehand in the DFT code, with the same PAW files. A threshold shift is the vacuum step of a blank, which is the same stack with a layer of HfO₂, less this stack's. The blank's layer has as many cations as this one. What HSE06 adds to the blank is taken from a blank with eight. No cell was tested for whether bonds still join the silica to the hafnia.", "check_against_measurements": "At this dose the method failed its check. With La, Al and Y, mean shifts from the blank were 0.165 V off, where predicting no shift gives 0.166, though the three came out in the measured order. From the stack with no layer, which wasn't the check's zero, they were 0.05 V off. The measured values were interpolated or scaled from other doses, and the other elements and quantities are unchecked at this one. No measured shift was compared for Ba.", "limits": "There is no silicon channel, gate metal or fixed charge, and the layer was put at the interface by hand. The potentials have no explicit long-range electrostatics. PET-MAD's energies favour large dipoles more than r²SCAN's do, so it probably exaggerates differences between layers. The slab's free faces can set its gap. The melt's height is fixed by an assumed volume for each oxide, which the added thickness mostly repeats.", "note": "This is one small glass. Its step scatters from glass to glass by 0.6 to 1.2 V, depending on the layer, so only the mean of many is a prediction. A state's shares are as the DFT code divides it among the atoms, and another division would give other shares.", "zero_of_the_shifts": "The blank only adds HfO₂ to HfO₂, which should shift nothing, yet its vacuum step lies 0.21 ± 0.05 V from that of the stack with no layer, for an unknown cause. So the zero of these shifts is unsure by about that much, and those from the blank were mostly more negative than the measured ones.", "threshold_shift_of_all_cells_V": {"mean": -0.871, "standard_error": 0.087, "cells": 127, "mean_from_the_stack_with_no_layer": -0.658}, "r2SCAN": {"vacuum_step_hafnia_less_silica_eV": 0.158, "slab_gap_eV": 4.179, "highest_filled_state_shares": {"O": 0.95, "Si": 0.0, "Hf": 0.05, "Ba": 0.0}, "lowest_empty_state_shares": {"O": 0.73, "Si": 0.24, "Hf": 0.01, "Ba": 0.02}, "threshold_shift_V": -1.945, "largest_force_left_eV_per_angstrom": 0.083, "dopants": {"Ba": {"effective_coordination_number": 5.55, "oxygen_bond_angstrom": 2.702, "share_of_its_oxygens_on_Si": 0.56, "share_of_its_oxygens_on_Hf": 0.5}}, "Si_O_Si_bridges": 45, "oxygens_on_one_Si": 6, "O_O_bonds": 0}, "structure_from_the_learned_potentials": {"cell_angstrom": [10.5, 10.5, 28.0], "elements": "O O O O O Si Si O Si Si Si Si O O O O O O Si O O O Si O Si Si O Si Si O O O O O O Si O O O O Si O O O O Si Si Si O O O Si Si Si O O O O O O O Si O O O Si O O Si Si O O Hf O O O Hf Hf O O O O Hf O O Hf O O Hf O Hf O O O Hf O O O O O Hf Hf O O O O O O O Hf O O O O O O O Hf Hf Hf Hf O O O O O Hf O O Hf Hf O O Hf Hf O O Hf Hf O Hf Hf O O Ba Ba O Ba O O O Ba", "tags": "00011101110100101100001110110011101000110001010010101100001001111000111112211211212111211122221112222112222221121112112221112222221211211211122111111111", "positions_angstrom": [[0.65, 7.372, 8.629], [7.923, 1.244, 8.858], [8.606, 9.774, 5.845], [2.395, 3.246, 13.105], [2.83, 9.708, 10.982], [8.064, 6.495, 9.952], [7.054, 9.508, 6.288], [6.747, 2.964, 14.636], [8.059, 2.851, 9.229], [6.016, 4.715, 10.897], [3.577, 5.791, 7.22], [2.963, 8.306, 11.868], [9.646, 9.429, 8.153], [1.666, 3.479, 5.293], [8.893, 7.888, 10.128], [0.365, 2.667, 7.391], [0.108, 4.145, 12.366], [2.92, 7.656, 15.303], [6.63, 6.561, 7.023], [2.725, 1.775, 6.915], [2.504, 6.864, 6.621], [7.392, 6.573, 8.468], [2.603, 1.681, 12.634], [1.512, 1.348, 11.398], [6.865, 3.174, 13.071], [6.426, 0.661, 8.595], [5.672, 0.593, 10.023], [9.332, 4.104, 11.416], [10.016, 9.482, 6.585], [9.395, 3.806, 5.52], [9.259, 2.866, 10.339], [9.154, 5.371, 10.393], [5.939, 10.056, 12.508], [0.58, 0.2, 6.402], [6.754, 1.873, 12.104], [1.262, 1.297, 7.404], [8.175, 3.65, 7.833], [7.003, 2.709, 5.594], [6.789, 3.626, 9.969], [4.588, 5.049, 10.342], [0.353, 3.848, 6.244], [1.536, 0.612, 8.833], [5.041, 6.431, 7.312], [4.128, 1.558, 12.017], [3.737, 4.37, 6.474], [1.647, 7.311, 14.326], [5.783, 1.675, 5.903], [3.136, 2.977, 5.909], [8.218, 3.936, 12.574], [4.432, 2.27, 5.176], [2.365, 0.799, 13.918], [7.929, 3.869, 6.247], [3.145, 5.732, 10.206], [1.606, 0.082, 10.382], [6.676, 9.743, 7.861], [6.801, 7.912, 6.118], [5.627, 1.62, 7.538], [6.175, 0.134, 5.461], [3.042, 7.274, 10.593], [0.434, 5.36, 6.861], [0.163, 8.031, 6.168], [10.192, 8.495, 9.335], [0.338, 9.504, 10.442], [5.761, 4.249, 12.447], [4.203, 8.107, 12.81], [0.928, 6.899, 7.074], [2.892, 5.455, 8.651], [7.207, 5.324, 6.136], [5.534, 0.816, 11.66], [1.632, 4.59, 12.648], [2.121, 4.978, 11.166], [1.646, 8.13, 12.882], [3.44, 2.463, 17.516], [1.607, 0.076, 20.811], [10.351, 8.181, 22.821], [6.858, 6.517, 19.092], [6.653, 7.811, 17.451], [3.354, 1.492, 21.294], [9.232, 10.252, 14.475], [10.098, 9.663, 17.789], [6.855, 0.123, 22.766], [10.406, 1.261, 19.196], [10.352, 6.741, 21.298], [8.31, 7.761, 13.326], [4.967, 3.764, 16.99], [0.14, 7.687, 17.517], [5.102, 7.856, 21.007], [4.728, 8.906, 17.65], [1.461, 0.069, 18.607], [5.151, 6.397, 17.059], [5.103, 9.329, 22.396], [8.614, 5.327, 20.812], [3.353, 0.123, 22.767], [8.6, 7.853, 21.01], [6.924, 3.035, 16.744], [2.084, 0.896, 16.956], [5.137, 1.203, 17.019], [6.849, 8.182, 22.824], [5.103, 2.607, 21.004], [6.855, 5.372, 22.766], [5.104, 4.078, 22.395], [1.551, 4.762, 18.632], [8.328, 1.595, 17.016], [10.356, 5.372, 22.771], [3.354, 5.374, 22.769], [3.354, 8.183, 22.822], [8.614, 0.076, 20.812], [1.606, 5.326, 20.812], [10.356, 0.121, 22.769], [8.794, 8.464, 15.006], [8.674, 7.322, 16.996], [8.604, 2.604, 21.009], [3.46, 6.414, 19.12], [1.841, 3.524, 17.045], [1.582, 6.238, 17.239], [1.603, 7.854, 21.011], [6.782, 8.461, 15.559], [3.341, 7.396, 17.335], [3.352, 6.743, 21.296], [6.851, 6.743, 21.298], [1.604, 9.328, 22.397], [7.139, 9.475, 18.433], [8.196, 4.522, 16.667], [10.213, 4.075, 18.757], [5.108, 0.08, 20.811], [10.355, 2.931, 22.818], [8.604, 9.327, 22.396], [6.852, 2.933, 22.82], [1.606, 2.604, 21.007], [1.606, 4.077, 22.396], [8.617, 0.446, 18.592], [3.356, 2.932, 22.821], [6.835, 1.326, 19.237], [5.126, 5.016, 18.677], [6.853, 1.494, 21.296], [10.217, 6.653, 19.14], [3.419, 3.802, 19.058], [8.607, 4.078, 22.396], [5.326, 0.096, 18.657], [3.4, 1.03, 19.133], [8.578, 5.139, 18.565], [10.355, 1.491, 21.295], [5.105, 5.328, 20.81], [6.887, 3.947, 18.734], [4.449, 10.061, 14.796], [5.971, 6.719, 13.756], [1.713, 5.725, 13.8], [0.187, 1.823, 15.484], [6.82, 6.158, 10.957], [0.306, 7.675, 15.242], [1.931, 8.674, 18.124], [8.536, 10.058, 12.083]]}, "structure_after_r2SCAN": {"cell_angstrom": [10.5, 10.5, 28.0], "elements": "O O O O O Si Si O Si Si Si Si O O O O O O Si O O O Si O Si Si O Si Si O O O O O O Si O O O O Si O O O O Si Si Si O O O Si Si Si O O O O O O O Si O O O Si O O Si Si O O Hf O O O Hf Hf O O O O Hf O O Hf O O Hf O Hf O O O Hf O O O O O Hf Hf O O O O O O O Hf O O O O O O O Hf Hf Hf Hf O O O O O Hf O O Hf Hf O O Hf Hf O O Hf Hf O Hf Hf O O Ba Ba O Ba O O O Ba", "tags": "00011101110100101100001110110011101000110001010010101100001001111000111112211211212111211122221112222112222221121112112221112222221211211211122111111111", "positions_angstrom": [[0.65, 7.372, 8.629], [7.923, 1.244, 8.858], [8.606, 9.774, 5.845], [2.28, 3.045, 13.2], [2.948, 9.641, 10.809], [8.145, 6.505, 9.909], [7.054, 9.508, 6.288], [6.956, 2.768, 14.439], [8.09, 2.843, 9.215], [6.122, 4.765, 10.844], [3.577, 5.791, 7.22], [3.098, 8.25, 11.716], [9.646, 9.429, 8.153], [1.666, 3.479, 5.293], [8.916, 7.915, 10.104], [0.365, 2.667, 7.391], [0.278, 4.303, 12.124], [3.298, 7.484, 15.072], [6.63, 6.561, 7.023], [2.725, 1.775, 6.915], [2.504, 6.864, 6.621], [7.392, 6.573, 8.468], [2.695, 1.564, 12.604], [1.584, 1.254, 11.392], [7.009, 3.134, 12.912], [6.426, 0.661, 8.595], [5.651, 0.542, 9.989], [9.458, 4.146, 11.272], [10.016, 9.482, 6.585], [9.395, 3.806, 5.52], [9.348, 2.868, 10.248], [9.266, 5.372, 10.202], [5.978, 10.131, 12.521], [0.58, 0.2, 6.402], [6.859, 1.881, 11.889], [1.262, 1.297, 7.404], [8.175, 3.65, 7.833], [7.003, 2.709, 5.594], [6.832, 3.646, 9.916], [4.822, 5.334, 10.176], [0.353, 3.848, 6.244], [1.536, 0.612, 8.833], [5.041, 6.431, 7.312], [4.191, 1.638, 11.922], [3.737, 4.37, 6.474], [1.973, 7.2, 14.164], [5.783, 1.675, 5.903], [3.136, 2.977, 5.909], [8.354, 3.94, 12.437], [4.432, 2.27, 5.176], [2.59, 0.571, 13.806], [7.929, 3.869, 6.247], [3.255, 5.66, 10.186], [1.674, 0.026, 10.349], [6.676, 9.743, 7.861], [6.801, 7.912, 6.118], [5.627, 1.62, 7.538], [6.175, 0.134, 5.461], [2.789, 7.129, 10.573], [0.434, 5.36, 6.861], [0.163, 8.031, 6.168], [10.22, 8.501, 9.33], [0.401, 9.471, 10.435], [5.858, 4.218, 12.363], [4.458, 7.956, 12.436], [0.928, 6.899, 7.074], [2.892, 5.455, 8.651], [7.207, 5.324, 6.136], [5.58, 0.846, 11.611], [1.817, 4.447, 12.559], [2.605, 4.58, 11.163], [1.893, 8.163, 12.843], [3.823, 2.177, 17.26], [2.019, -0.296, 20.512], [10.764, 7.81, 22.522], [7.227, 6.156, 18.818], [7.042, 7.492, 17.238], [3.767, 1.121, 20.995], [9.532, 10.085, 14.28], [10.45, 9.309, 17.482], [7.268, -0.249, 22.466], [10.805, 0.911, 18.877], [10.765, 6.37, 20.998], [8.577, 7.687, 13.106], [5.336, 3.465, 16.731], [0.515, 7.356, 17.256], [5.515, 7.484, 20.708], [5.101, 8.606, 17.407], [1.87, -0.26, 18.324], [5.537, 6.109, 16.754], [5.516, 8.957, 22.096], [9.027, 4.956, 20.512], [3.766, -0.248, 22.468], [9.013, 7.482, 20.71], [7.282, 2.657, 16.534], [2.492, 0.588, 16.688], [5.545, 0.918, 16.759], [7.262, 7.81, 22.524], [5.516, 2.235, 20.704], [7.267, 5.0, 22.467], [5.516, 3.707, 22.095], [1.926, 4.482, 18.349], [8.67, 1.188, 16.719], [10.769, 5.001, 22.472], [3.766, 5.002, 22.47], [3.767, 7.812, 22.522], [9.027, -0.296, 20.512], [2.018, 4.954, 20.512], [10.768, -0.25, 22.47], [9.152, 8.294, 14.787], [9.028, 6.878, 16.81], [9.016, 2.233, 20.71], [3.849, 6.076, 18.826], [2.258, 3.253, 16.751], [1.988, 5.938, 16.913], [2.015, 7.482, 20.711], [7.193, 8.277, 15.403], [3.728, 7.096, 17.089], [3.764, 6.372, 20.997], [7.264, 6.371, 20.998], [2.016, 8.957, 22.097], [7.515, 9.126, 18.245], [8.674, 4.049, 16.362], [10.613, 3.724, 18.401], [5.521, -0.292, 20.511], [10.768, 2.56, 22.519], [9.016, 8.956, 22.097], [7.264, 2.561, 22.521], [2.019, 2.233, 20.708], [2.018, 3.706, 22.097], [9.008, 0.083, 18.317], [3.768, 2.56, 22.521], [7.239, 1.014, 18.929], [5.515, 4.697, 18.389], [7.265, 1.123, 20.996], [10.697, 6.245, 18.852], [3.795, 3.482, 18.8], [9.02, 3.706, 22.096], [5.723, -0.218, 18.395], [3.797, 0.69, 18.847], [8.99, 4.817, 18.211], [10.768, 1.119, 20.995], [5.517, 4.957, 20.51], [7.287, 3.633, 18.415], [4.618, 9.894, 14.734], [6.179, 6.688, 13.643], [2.017, 5.651, 13.599], [0.484, 1.732, 15.447], [7.016, 6.139, 11.008], [0.634, 7.478, 15.074], [2.297, 8.343, 17.87], [8.597, 10.07, 12.026]]}, "run_times": ["melt and quench of 2 cells with the learned potential PET-MAD, 64 runs (152 atoms): 2,449 to 5,325 s each on 4 vCPUs (AMD EPYC, Intel Xeon).", "r²SCAN relaxation, 127 runs (152 atoms): 85 to 1,193 s each on 16 vCPUs (AMD EPYC, Intel Xeon).", "HSE06 single point, 4 runs (152 atoms): 328 to 542 s each on 16 vCPUs (AMD EPYC)."]}